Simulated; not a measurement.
{"formula": "Na2BiSbSe4", "space_group": "I-4m2", "property": "relaxed structure and formation energy", "method": {"name": "r²SCAN+rVV10", "program": "dft"}, "notes": ["A learned potential took the relaxation's first steps, and DFT finished it. No distortion of lower symmetry was looked for, except any that an order of spins or orbitals brings, so the crystal may be unstable against one.", "The hull is built from a list of measured and predicted phases of these elements, in the same method. Most of those were relaxed by a learned potential and then loosely by DFT, which in a few left the potential's cell as it was.", "Without spin–orbit coupling, which lowers free atoms of Tl, Pb, Bi and Po, the cohesive energy is too high.", "A label such as Na1 counts that element's sites, in the structure's order.", "Our list of phases has no other structure of this formula, so none was compared.", "Without spin–orbit coupling, the gap in r²SCAN+rVV10 of a compound of Pb, Bi or Po can be far wider than the real one, as it is in PbTe and Bi₂Te₃.", "With spin–orbit coupling a gap in r²SCAN+rVV10 is usually too narrow, so it needn't be nearer the real one than the gap without."], "caution": "Some of these results are doubtful; see the notes after them.", "structure": {"cell": {"a": 5.815, "c": 11.959}, "sites": [["Na", "2a", 0, 0, 0], ["Na", "2c", 0, 0.5, 0.25], ["Bi", "2b", 0, 0, 0.5], ["Sb", "2d", 0, 0.5, 0.75], ["Se", "4e", 0, 0, 0.2549], ["Se", "4f", 0, 0.5, 0.5114]], "relaxed_in": "r²SCAN+rVV10", "before_relaxation": {"source": "a calculated one from the Alexandria database", "space_group": "I-4m2", "cell": {"a": 5.869, "c": 12.277}, "sites": [["Na", "2a", 0, 0, 0], ["Na", "2c", 0, 0.5, 0.25], ["Bi", "2b", 0, 0, 0.5], ["Sb", "2d", 0, 0.5, 0.75], ["Se", "4e", 0, 0, 0.2574], ["Se", "4f", 0, 0.5, 0.5148]]}}, "values": {"formation_energy_eV_per_atom": -0.769, "energy_above_hull_meV_per_atom": 36, "cohesive_energy_eV_per_atom": 3.07, "band_gap_eV": 0.22, "gap_is_direct": false, "least_direct_gap_eV": 0.31, "density_g_per_cm3": 5.69, "volume_Å3_per_atom": 25.27, "magnetic_order": "none", "formation_energy_with_spin_orbit_eV_per_atom": -0.733, "band_gap_with_spin_orbit_eV": 0.0, "states_at_fermi_level_with_spin_orbit_per_eV_per_atom": null, "dimensions_of_bonding": 3, "is_polar": false, "nearest_neighbours_Å": {"Sb–Se": 2.85, "Bi–Se": 2.91, "Na–Se": 2.91}, "neighbours": {"Na1": "6 Se (4 at 2.91 and 2 at 3.05 Å) [NaSe₆ octahedron]", "Na2": "6 Se (4 at 2.91 and 2 at 3.13 Å) [NaSe₆ octahedron]", "Bi": "6 Se (4 at 2.91 and 2 at 2.93 Å) [BiSe₆ octahedron]", "Sb": "6 Se (2 at 2.85 and 4 at 2.91 Å) [SbSe₆ octahedron]", "Se1": "3 Na (2 at 2.91 and 1 at 3.05 Å), 2 Sb at 2.91 Å and 1 Bi at 2.93 Å", "Se2": "1 Sb at 2.85 Å, 3 Na (2 at 2.91 and 1 at 3.13 Å) and 2 Bi at 2.91 Å"}, "lowest_mixture_of_other_formulas": [{"formula": "NaBiSe2", "space_group": "R-3m", "share_of_atoms": 0.5, "formation_energy_eV_per_atom": -0.859, "structure_is_from": "the Materials Project"}, {"formula": "NaSbSe2", "space_group": "C2/c", "share_of_atoms": 0.5, "formation_energy_eV_per_atom": -0.751, "structure_is_by_analogy": true}], "energy_above_that_mixture_meV_per_atom": 36}, "notes_on_the_results": {"notes": ["The values with spin–orbit coupling rest on a further run, with no atom moved. All the others leave it out. In our tests on four compounds of Pb, formation energies lay 0.12 eV per atom below measured enthalpies on average without the coupling, and 0.03 below with it. Its states at the Fermi level have no value with spin–orbit coupling, since the mesh of k-points doesn't resolve so few.", "With a gap as narrow as this crystal's, r²SCAN+rVV10 can put the wrong valley lowest, as it does in Ge.", "Through its 6 Se, Na1 shares edges with 4 Na, 4 Bi and 4 Sb, and corners with 4 Na (Na–Se–Na 175°) and 2 Bi. Through its 6 Se, Na2 shares edges with 4 Na, 4 Bi and 4 Sb, and corners with 4 Na (Na–Se–Na 178°) and 2 Sb. Through its 6 Se, Bi shares edges with 8 Na and 4 Sb, and corners with 2 Na and 4 Bi (Bi–Se–Bi 175°). Through its 6 Se, Sb shares edges with 8 Na and 4 Bi, and corners with 2 Na and 4 Sb (Sb–Se–Sb 178°).", "The formation energy is relative to bcc Na, rhombohedral Bi, rhombohedral Sb and trigonal Se.", "No moments survive from a start with parallel spins.", "The band gap is indirect, from a point near k = (0.46, 0.46, 0.04) to the zone-boundary point k = (0.5, 0.5, 0.5). At their nearest, the two edges' k-points lie 0.25 Å⁻¹ apart. The least direct gap lies at the zone-boundary point k = (0.5, 0.5, 0.5). Here k is in the reciprocal axes of the conventional cell.", "With spin–orbit coupling it has no gap, as the valence and conduction bands overlap by at least 0.02 eV."], "on_the_method": {"known_error": "On compounds with a large volume per atom in our tests, it missed measured formation enthalpies by 0.06 eV per atom and volumes by 1.7% on average. Its competing phases and elements may have used any of our builds. Put on one zero, their energies agreed within 0.13 meV per atom in nine of ten, but about one magnetic run in fifty ended in another state."}}, "run_times": {"relaxation_and_ground_state": ["The learned potential PET-MAD, first guess at the structure, which DFT may not use (8 atoms): 14 s on 4 vCPUs (AMD EPYC).", "r²SCAN+rVV10 single point, 3 runs (8 atoms): from 9 s (75 k-points) to 17 s (75 k-points, spin-polarised) on 4 vCPUs (Intel Xeon), summing to 39 s.", "r²SCAN+rVV10 relaxation (8 atoms, 5×5×5 k-mesh, 6 steps): 18 s on 4 vCPUs (Intel Xeon).", "r²SCAN+rVV10 relaxation (8 atoms, 200 k-points, 5 steps): 12 s on 16 vCPUs (Intel Xeon).", "r²SCAN+rVV10 single point with band energies, 6 runs (8 atoms, 147 k-points): from 13 s (bands at 12 k-points) to 27 s (bands at 71 k-points) on 4 vCPUs (Intel Xeon), summing to 1.8 min.", "r²SCAN+rVV10+SOC single point with band energies, 2 runs (8 atoms, 75 k-points): 14 s (bands at 9 k-points) and 27 s (with a search for the band edges over many further k-points) on 16 vCPUs (Intel Xeon).", "r²SCAN+rVV10+SOC single point with density of states (8 atoms, 5×5×5 k-mesh, 10×10×10 k-mesh for the density of states): 24 s on 16 vCPUs (Intel Xeon).", "Together these used 32 vCPU-minutes."]}}